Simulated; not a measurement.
{"formula": "Sn2Se3", "space_group": "Cc", "property": "lattice thermal conductivity", "of": {"temperature_K": 300}, "method": {"name": "the phonons' Boltzmann equation with three-phonon, four-phonon and isotope scattering, and wave-like tunnelling between branches, on forces from r²SCAN+rVV10", "program": "The DFT code, phono3py 4.13 and FourPhonon 1.3, with our own scripts for the force constants", "known_error": "In our test of r²SCAN near 300 K on 44 crystals that are bonded in three dimensions, it lay typically 13% above single crystals' measured values and 50% above polycrystals', and one in ten was off by a factor of 2."}, "notes": ["The conductivity is a mean over directions, for the perfect lattice as it is at 0 K, whether or not that survives to this temperature.", "The force constants were fitted to the forces in 142 randomly displaced supercells, with Born charges found by perturbation theory with r²SCAN.", "The strongest bonds set the cubic forces' share, which says little of a loosely held atom.", "The carriers' medians are weighted by the heat that each mode carries, and that of the free path needn't be the product of the other two. These medians follow whichever modes still carry the heat, so more scattering can raise them.", "The carriers' speed along a direction is only its part that way, and the figures that name no direction are of the mean.", "Branches are counted from the lowest at each wavevector.", "The phonons' mesh has 810 wavevectors, and a listed mode's share of the heat is that of all its equivalent wavevectors together. The modes nearest Γ also stand for the longer waves that the mesh misses, so their shares, and those of the lowest frequencies, depend on the mesh.", "Tunnelling between branches is in the conductivity, and is left out of the shares of the heat and of the medians.", "An element's sites are numbered in the order in which the structure lists them.", "Wavevectors q are in the reciprocal axes of the conventional cell. After ≡ comes the shortest equivalent one.", "The values leave out spin–orbit coupling."], "caution": "Some of these results are doubtful; see the notes after them.", "values": {"conductivity_W_per_m_K": 0.62, "conductivity_by_axis_W_per_m_K": {"a": 0.65, "b": 0.38, "c": 0.83}, "principal_conductivities_W_per_m_K": [0.38, 0.63, 0.84], "isotopically_pure_conductivity_W_per_m_K": 0.62, "conductivity_in_100_nm_grains_W_per_m_K": 0.54, "conductivity_by_axis_within_one_100_nm_grain_W_per_m_K": {"a": 0.55, "b": 0.33, "c": 0.75}, "frequency_below_which_heat_is_carried_in_100_nm_grains_cm-1": {"50%": 27, "90%": 83}, "percent_of_heat_by_the_lowest_three_branches_in_100_nm_grains": 67, "lattice_thermal_diffusivity_mm2_per_s": 0.48, "isochoric_heat_capacity_MJ_per_m3_K": 1.27, "heat_carriers": {"median_free_path_nm": 6.7, "median_speed_km_per_s": 1.3, "median_lifetime_ps": 4.8, "percent_of_heat_capacity_that_carries_half_the_heat": 1.8}, "heat_carriers_along_the_best_direction": {"median_speed_km_per_s": 0.98, "median_lifetime_ps": 4.1, "percent_of_heat_capacity_that_carries_half_the_heat": 1.9}, "heat_carriers_along_the_worst_direction": {"median_speed_km_per_s": 0.91, "median_lifetime_ps": 7.6, "percent_of_heat_capacity_that_carries_half_the_heat": 0.45}, "frequency_below_which_heat_is_carried_cm-1": {"50%": 24, "90%": 74}, "percent_of_heat_by_frequency_cm-1": {"0 to 20": 45, "20 to 40": 30, "40 to 60": 11, "60 to 80": 5, "80 to 100": 2, "100 to 120": 1, "120 to 140": 0, "140 to 160": 1, "160 to 180": 1, "over 180": 4}, "percent_of_heat_by_branch": {"1": 26, "2": 25, "3": 21, "4": 5, "5": 4, "6": 2, "7 to 30": 17}, "modes_that_carry_the_most_heat": [{"branch": 3, "at": "q = (1/9, 1/5, −1/9)", "equivalent_wavevectors": 4, "frequency_cm-1": 20, "speed_km_per_s": 2.7, "lifetime_ps": 15, "percent_of_heat": 2.2}, {"branch": 3, "at": "q = (1/9, 0, 0)", "equivalent_wavevectors": 2, "frequency_cm-1": 13, "speed_km_per_s": 2.6, "lifetime_ps": 26, "percent_of_heat": 1.9}, {"branch": 1, "at": "q = (0, 0, 1/9)", "equivalent_wavevectors": 2, "frequency_cm-1": 5, "speed_km_per_s": 1.3, "lifetime_ps": 98, "percent_of_heat": 1.9}, {"branch": 3, "at": "q = (1/9, 0, −1/9)", "equivalent_wavevectors": 2, "frequency_cm-1": 20, "speed_km_per_s": 3.1, "lifetime_ps": 16, "percent_of_heat": 1.8}, {"branch": 2, "at": "q = (0, 0, 1/9)", "equivalent_wavevectors": 2, "frequency_cm-1": 9, "speed_km_per_s": 2.0, "lifetime_ps": 35, "percent_of_heat": 1.5}, {"branch": 2, "at": "q = (1/9, 0, 0)", "equivalent_wavevectors": 2, "frequency_cm-1": 10, "speed_km_per_s": 2.1, "lifetime_ps": 29, "percent_of_heat": 1.5}, {"branch": 2, "at": "q = (1/9, 1/5, 0)", "equivalent_wavevectors": 4, "frequency_cm-1": 12, "speed_km_per_s": 1.7, "lifetime_ps": 25, "percent_of_heat": 1.5}, {"branch": 3, "at": "q = (0, 1/5, 1/9)", "equivalent_wavevectors": 4, "frequency_cm-1": 19, "speed_km_per_s": 2.3, "lifetime_ps": 13, "percent_of_heat": 1.4}], "heat_capacity_weighted_anharmonic_linewidth_percent_of_frequency": 3.8, "cubic_forces_at_classical_thermal_displacements_percent_of_harmonic": 21, "four_phonon_percent_of_heat_carrying_phonons_scattering": 14, "tunnelling_percent_of_conductivity": 18}, "structure": {"cell": {"a": 7.403, "b": 11.438, "c": 7.873, "beta": 109.79}, "sites": [["Sn", "4a", 0, 0.0203, 0], ["Sn", "4a", 0.0562, 0.3924, 0.0997], ["Se", "4a", 0.2369, -0.026, 0.3203], ["Se", "4a", 0.2689, 0.3539, 0.8898], ["Se", "4a", 0.3139, 0.2902, 0.4459]], "relaxed_in": "r²SCAN+rVV10", "starting_structure": "a calculated one from the Alexandria database"}, "ground_state": {"method": "r²SCAN+rVV10", "program": "dft", "energy_above_hull_meV_per_atom": 125, "magnetic_order": "none"}, "notes_on_the_results": {"notes": ["The direction of the lowest principal value lies along b.", "The conductivity would be 14% higher without four-phonon scattering, and 1% lower in the relaxation-time approximation.", "Our own correction for the longest sound waves, which phono3py's mesh samples poorly, gives 9% of the conductivity.", "The grains' walls are taken to scatter every phonon. The conductivity in grains includes 0.11 W/(m K) of tunnelling, which was calculated again with the walls' scattering added to the modes' widths. The values by axis within one grain include tunnelling.", "Tunnelling isn't calculated again for the mean values without four-phonon scattering and with one isotope of each element, but is held at 0.11 W/(m K).", "By the fitted force constants, the lowest optical mode at Γ is 33 cm⁻¹, moving the atoms mostly along b, with 55% of its kinetic energy on Se (33% on Se2 and 15% on Se3) and 45% on Sn (27% on Sn1 and 18% on Sn2); and the lowest mode of the waves that double the cell, at the zone-boundary point q = (1, 0, 0) ≡ (0, 1, 0), is 13 cm⁻¹, with 58% of its kinetic energy on Sn (29% on Sn2 and 29% on Sn1) and 42% on Se (16% on Se1 and 15% on Se2). Under 40 cm⁻¹ the fit can be off by tens of cm⁻¹, and can hide a weak instability. A mode can be low because its atoms are heavy, so these shares needn't show which atom is held most loosely.", "In its harmonic spectrum, by frozen waves, a mode at Γ or on the zone's boundary is too soft, beside the calculation's noise, to be sure of its frequency or that it's real.", "The remaining notes are on the crystal's structure and ground state.", "The crystal's relaxation moved far from the starting structure.", "The crystal's strongest bonds, judged by their lengths, formed chains before its relaxation, and now form a three-dimensional network.", "Another structure of this formula, one built by analogy with a form of Sn₂S₃, in space group Pnma, lies 119 meV per atom below the crystal.", "At its size, the gap in r²SCAN+rVV10 is typically 20 to 40% too narrow, by our tests, and can be under half the real one."]}, "run_times": {"this_property": ["Drawing of randomly displaced supercells: 1 s on 4 vCPUs (AMD EPYC).", "r²SCAN+rVV10 single point, 136 runs: from 9 s (30 atoms, 9 k-points) to 47 s (40 atoms, 9 k-points) on 16 vCPUs (Intel Xeon), summing to 46 min.", "r²SCAN+rVV10 single point, 10 runs (30 atoms, 6 k-points): 24 to 40 s each on 4 vCPUs (Intel Xeon), summing to 5.2 min.", "r²SCAN DFPT permittivity and Born charges with their ground state (10 atoms, 84 k-points, further k-points of its own for the field's response): 84 s on 16 vCPUs (Intel Xeon).", "phono3py and FourPhonon, phonon Boltzmann transport with three-phonon scattering and randomly sampled four-phonon processes, after a fit of force constants to given forces (10 atoms, 810 three-phonon q-points): 5.4 min on 16 vCPUs (AMD EPYC).", "Together these used 14 vCPU-hours."]}}